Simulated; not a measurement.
{"material": "YCu₂ on Si(001)", "family": "metallic compounds on silicon and germanium", "design": {"semiconductor": "Si", "face": "(001)", "contact": "YCu2"}, "name": "YCu₂ on Si(001)", "semiconductor": "Si", "semiconductor_face": "(001)", "contact": "YCu2", "contact_structure": "relaxed from COD 2310298", "contact_space_group": "Imma", "spin": "none, so any magnetic order is left out", "terminating_element": null, "segregated_element": null, "method": "Periodic cells of alternating semiconductor and contact, each with two interfaces and its own orientation of the contact, which takes the strain. The learned potential PET-MAD chose each cell's endings and arrangement. Our DFT code then relaxed all but the semiconductor's middle in r²SCAN (PAW, 480 eV). A barrier joins r²SCAN's Fermi level to the bulk's HSE06 band edges through the electrostatic potential in that middle, with spin–orbit coupling in the valence edge. It and the interface energy are means of the cell's two interfaces. The interface energy is against the bulk semiconductor and the strained contact, whose strain energy is the learned potential's, at the chemical potentials given, which are in the middle of any range that is left free, and against the pure element for any added atoms. That with no reservoir has each cell at the potentials that favour it least, of those that the two crystals allow. A relaxation has settled once its forces are under 0.12 eV/Å and the next step promises under 0.03 eV, or once they are under 0.35 eV/Å and two steps have gained under 0.03 eV.", "check_against_measurements": {"summary": "This method failed its comparison with measurements on such contacts. Against published barriers of 12 compound contacts on Si and Ge, half of them sputtered nitrides and most with one reading, it was 0.30 eV off (root mean square). The difference between two contacts was 0.36 eV off, which is worse than the 0.26 eV of predicting none, and had the right sign in only 7 of 18 pairs that differ by 0.2 eV or more. Three of the nitrides, including the worst miss, had an amorphous layer at the interface, which the calculation lacks, but it fails without them too. SiGe and interface energies are unchecked. So these values are this method's, and aren't known to be a real contact's.", "properties": {}}, "notes": ["every interface is clean and at 0 K; the search lets the outer 3 to 4 Å of each crystal mix, which for a reactive metal can take up most or all of the contact, as that may be only 11 Å thick", "the search is short and can miss the lowest arrangement, and the barriers have no image lowering or band bending", "the k-mesh is shifted to leave out the zone's centre, so states at a band's very edge aren't sampled; a negative barrier means that the Fermi level lies in the band, and its size is rough", "VASP supplied the band edges' small steps from the k-mesh to the true extrema, and the spin–orbit shift"], "caution": "Some of these results are doubtful; see the notes after them.", "electron_barrier_eV": 0.17, "hole_barrier_eV": 0.95, "hse06_band_gap_eV": 1.12, "interface_energy_J_per_m2": -0.59, "interface_energy_with_no_reservoir_J_per_m2": -0.26, "values_are": "means over the cells", "cells_without_a_result": 0, "barrier_standard_error_eV": 0.07, "barrier_standard_error_is": "from the 0.14 eV by which such a contact's cells usually scatter", "chemical_potentials_against_the_elements_eV": {"Si": 0.0, "Y": -0.39, "Cu": -0.19}, "cells": [{"contact_face": "(121)", "contact_strains_percent": [6.2, -1.0], "area_angstrom2": 44.4, "formula": "Cu21Si51Y15", "electron_barrier_eV": 0.02, "hole_barrier_eV": 1.1, "interface_energy_J_per_m2": -0.6, "k_mesh": [6, 4, 1], "largest_force_eV_per_angstrom": 0.043, "relaxation_settled": true, "thickest_mixed_layer_angstrom": 2.5, "contact_atoms": 36, "contact_atoms_over_3.6_angstrom_from_the_semiconductors": 16, "structure_from_the_learned_potential": {"lattice_angstrom": [[3.846, 3.846, 0.0], [-7.693, 3.846, 0.0], [0.637, -1.3, 37.221]], "species": ["Cu", "Cu", "Y", "Y", "Cu", "Cu", "Si", "Si", "Cu", "Si", "Cu", "Y", "Y", "Y", "Si", "Si", "Si", "Si", "Si", "Si", "Si", "Si", "Si", "Si", "Si", "Si", "Si", "Si", "Si", "Si", "Si", "Si", "Si", "Si", "Si", "Si", "Si", "Si", "Si", "Si", "Si", "Si", "Si", "Si", "Si", "Si", "Si", "Si", "Si", "Si", "Si", "Si", "Si", "Si", "Si", "Si", "Si", "Si", "Si", "Y", "Y", "Si", "Si", "Si", "Y", "Cu", "Y", "Cu", "Cu", "Cu", "Cu", "Y", "Cu", "Y", "Cu", "Cu", "Cu", "Y", "Y", "Cu", "Cu", "Cu", "Cu", "Y", "Y", "Cu", "Cu"], "cartesian_positions_angstrom": [[0.507, 4.096, -16.022], [-3.409, 5.788, -15.056], [-6.269, 4.921, -14.994], [-1.863, 2.454, -14.994], [-1.052, 5.65, -14.59], [2.791, 3.704, -14.085], [-3.942, 3.862, -13.766], [0.391, 3.861, -13.729], [-3.919, 5.88, -12.608], [-0.124, 1.771, -12.629], [-3.686, 1.955, -12.468], [-1.861, 3.92, -11.503], [-5.782, 3.85, -11.457], [1.882, 3.819, -11.243], [-3.826, 5.743, -10.28], [-0.024, 1.927, -10.195], [-3.83, 1.999, -10.203], [-1.925, 5.774, -8.853], [-5.732, 5.746, -8.847], [-1.94, 1.946, -8.814], [1.925, 3.84, -7.489], [-5.774, 3.836, -7.474], [-1.917, 3.867, -7.461], [-3.848, 3.848, -6.12], [3.844, 3.846, -6.124], [0.008, 3.848, -6.121], [-3.846, 5.77, -4.76], [0.0, 1.923, -4.76], [0.0, 5.77, -4.76], [-1.923, 1.923, -3.4], [-1.923, 5.77, -3.4], [1.923, 1.923, -3.4], [-1.923, 3.846, -2.04], [-5.77, 3.846, -2.04], [1.923, 3.846, -2.04], [3.846, 3.846, -0.68], [0.0, 3.846, -0.68], [-3.846, 3.846, -0.68], [0.0, 1.923, 0.68], [0.0, 5.77, 0.68], [-3.846, 5.77, 0.68], [-1.923, 5.77, 2.04], [1.923, 1.923, 2.04], [-1.923, 1.923, 2.04], [-5.77, 3.846, 3.4], [1.923, 3.846, 3.4], [-1.923, 3.846, 3.4], [0.0, 3.846, 4.76], [-3.846, 3.846, 4.76], [0.0, 0.0, 4.76], [0.018, 5.771, 6.119], [-3.889, 5.763, 6.102], [0.012, 1.928, 6.13], [-1.959, 5.68, 7.418], [1.917, 1.967, 7.509], [-1.895, 1.888, 7.48], [-5.853, 3.798, 8.758], [-1.906, 3.782, 8.888], [1.943, 3.886, 9.041], [-3.895, 2.003, 9.694], [-4.014, 5.543, 9.951], [0.204, 0.696, 10.244], [-0.161, 3.102, 10.501], [-2.918, 3.813, 11.983], [-1.925, 0.794, 12.296], [0.876, 1.758, 12.256], [-5.596, 2.908, 12.573], [-4.459, 5.637, 12.818], [-0.747, 3.636, 12.782], [-7.62, 3.755, 14.282], [-0.067, 5.194, 14.629], [-2.902, 4.336, 14.889], [-1.468, 1.71, 15.052], [1.348, 2.513, 15.014], [-5.518, 3.103, 15.55], [-0.791, 3.405, 16.776], [-4.86, 4.814, 17.242], [-0.093, 0.177, 17.181], [-3.341, 2.121, 17.457], [-2.373, 5.257, 17.542], [1.214, 2.726, 18.105], [-5.411, 3.12, 19.195], [1.919, 4.568, 19.552], [-1.084, 3.796, 19.735], [-4.141, 5.745, 19.892], [0.566, 0.957, 19.809], [-3.504, 2.36, 20.756]]}, "structure_relaxed_in_r2scan": {"lattice_angstrom": [[3.846, 3.846, 0.0], [-7.693, 3.846, 0.0], [0.636, -1.315, 37.206]], "species": ["Cu", "Cu", "Y", "Y", "Cu", "Cu", "Si", "Si", "Cu", "Si", "Cu", "Y", "Y", "Y", "Si", "Si", "Si", "Si", "Si", "Si", "Si", "Si", "Si", "Si", "Si", "Si", "Si", "Si", "Si", "Si", "Si", "Si", "Si", "Si", "Si", "Si", "Si", "Si", "Si", "Si", "Si", "Si", "Si", "Si", "Si", "Si", "Si", "Si", "Si", "Si", "Si", "Si", "Si", "Si", "Si", "Si", "Si", "Si", "Si", "Y", "Y", "Si", "Si", "Si", "Y", "Cu", "Y", "Cu", "Cu", "Cu", "Cu", "Y", "Cu", "Y", "Cu", "Cu", "Cu", "Y", "Y", "Cu", "Cu", "Cu", "Cu", "Y", "Y", "Cu", "Cu"], "cartesian_positions_angstrom": [[0.537, 4.06, -15.969], [-3.415, 5.754, -15.076], [-6.294, 4.906, -14.985], [-1.854, 2.476, -14.999], [-1.076, 5.643, -14.558], [2.783, 3.704, -14.123], [-3.96, 3.844, -13.774], [0.385, 3.866, -13.706], [-3.868, 5.867, -12.635], [-0.148, 1.772, -12.635], [-3.698, 1.958, -12.456], [-1.866, 3.919, -11.475], [-5.77, 3.86, -11.431], [1.885, 3.812, -11.234], [-3.824, 5.748, -10.274], [-0.036, 1.931, -10.219], [-3.826, 1.996, -10.177], [-1.929, 5.774, -8.852], [-5.741, 5.752, -8.85], [-1.934, 1.938, -8.802], [1.922, 3.832, -7.484], [-5.772, 3.838, -7.485], [-1.915, 3.864, -7.469], [-3.847, 3.848, -6.125], [3.844, 3.845, -6.126], [0.007, 3.847, -6.12], [-3.846, 5.77, -4.76], [0.0, 1.923, -4.76], [0.0, 5.77, -4.76], [-1.923, 1.923, -3.4], [-1.923, 5.77, -3.4], [1.923, 1.923, -3.4], [-1.923, 3.846, -2.04], [-5.77, 3.846, -2.04], [1.923, 3.846, -2.04], [3.846, 3.846, -0.68], [0.0, 3.846, -0.68], [-3.846, 3.846, -0.68], [0.0, 1.923, 0.68], [0.0, 5.77, 0.68], [-3.846, 5.77, 0.68], [-1.923, 5.77, 2.04], [1.923, 1.923, 2.04], [-1.923, 1.923, 2.04], [-5.77, 3.846, 3.4], [1.923, 3.846, 3.4], [-1.923, 3.846, 3.4], [0.0, 3.846, 4.76], [-3.846, 3.846, 4.76], [0.0, 0.0, 4.76], [0.021, 5.775, 6.111], [-3.894, 5.764, 6.103], [0.007, 1.928, 6.125], [-1.953, 5.697, 7.397], [1.903, 1.974, 7.517], [-1.892, 1.898, 7.485], [-5.854, 3.797, 8.779], [-1.91, 3.809, 8.883], [1.927, 3.903, 9.048], [-3.894, 2.023, 9.71], [-4.01, 5.547, 9.946], [0.158, 0.731, 10.223], [-0.166, 3.113, 10.502], [-2.933, 3.834, 11.99], [-1.932, 0.825, 12.308], [0.898, 1.794, 12.203], [-5.623, 2.913, 12.543], [-4.464, 5.609, 12.823], [-0.743, 3.651, 12.772], [-7.632, 3.688, 14.329], [-0.082, 5.195, 14.646], [-2.895, 4.332, 14.88], [-1.48, 1.648, 15.086], [1.328, 2.493, 14.997], [-5.5, 3.116, 15.539], [-0.787, 3.391, 16.777], [-4.87, 4.82, 17.222], [-0.08, 0.133, 17.193], [-3.335, 2.129, 17.476], [-2.364, 5.198, 17.539], [1.228, 2.734, 18.058], [-5.453, 3.092, 19.182], [1.911, 4.53, 19.556], [-1.034, 3.765, 19.73], [-4.135, 5.706, 19.882], [0.578, 0.962, 19.781], [-3.497, 2.373, 20.741]]}}, {"contact_face": "(112)", "contact_strains_percent": [7.0, 0.3], "area_angstrom2": 44.4, "formula": "Cu19Si48Y14", "electron_barrier_eV": 0.17, "hole_barrier_eV": 0.95, "interface_energy_J_per_m2": -0.64, "rough_electron_barriers_at_the_semiconductors_upper_and_lower_faces_from_the_field_in_its_middle_eV": [0.03, 0.3], "k_mesh": [6, 4, 1], "largest_force_eV_per_angstrom": 0.061, "relaxation_settled": true, "thickest_mixed_layer_angstrom": 2.6, "contact_atoms": 33, "contact_atoms_over_3.6_angstrom_from_the_semiconductors": 14, "structure_from_the_learned_potential": {"lattice_angstrom": [[3.846, 3.846, 0.0], [-7.693, 3.846, 0.0], [3.854, -0.599, 35.089]], "species": ["Y", "Cu", "Cu", "Cu", "Y", "Cu", "Si", "Y", "Si", "Si", "Cu", "Y", "Y", "Si", "Si", "Si", "Si", "Si", "Si", "Si", "Si", "Si", "Si", "Si", "Si", "Si", "Si", "Si", "Si", "Si", "Si", "Si", "Si", "Si", "Si", "Si", "Si", "Si", "Si", "Si", "Si", "Si", "Si", "Si", "Si", "Si", "Si", "Si", "Si", "Si", "Si", "Si", "Si", "Si", "Si", "Y", "Y", "Si", "Si", "Si", "Y", "Cu", "Cu", "Y", "Cu", "Cu", "Cu", "Y", "Cu", "Cu", "Y", "Cu", "Cu", "Y", "Cu", "Cu", "Y", "Cu", "Cu", "Y", "Cu"], "cartesian_positions_angstrom": [[-1.808, 5.972, -14.76], [0.601, 3.682, -14.534], [3.112, 3.568, -14.242], [-3.493, 3.95, -13.178], [-6.208, 5.245, -12.814], [-1.06, 3.959, -12.484], [-3.577, 6.354, -12.403], [-2.193, 1.253, -12.185], [-1.217, 6.409, -11.936], [-0.127, 2.714, -10.481], [-0.273, 5.104, -10.148], [-3.412, 4.185, -10.227], [-3.645, 7.57, -9.79], [1.937, 1.982, -9.063], [-2.047, 1.881, -9.05], [-1.807, 5.8, -8.596], [1.919, 3.841, -7.557], [-1.938, 3.764, -7.468], [-5.727, 3.969, -7.422], [-3.822, 3.857, -6.078], [3.832, 3.856, -6.136], [0.01, 3.827, -6.15], [-3.846, 5.77, -4.76], [0.0, 1.923, -4.76], [0.0, 5.77, -4.76], [-1.923, 1.923, -3.4], [-1.923, 5.77, -3.4], [1.923, 1.923, -3.4], [-1.923, 3.846, -2.04], [-5.77, 3.846, -2.04], [1.923, 3.846, -2.04], [3.846, 3.846, -0.68], [0.0, 3.846, -0.68], [-3.846, 3.846, -0.68], [0.0, 1.923, 0.68], [0.0, 5.77, 0.68], [-3.846, 5.77, 0.68], [-1.923, 5.77, 2.04], [1.923, 1.923, 2.04], [-1.923, 1.923, 2.04], [-5.77, 3.846, 3.4], [1.923, 3.846, 3.4], [-1.923, 3.846, 3.4], [0.0, 3.846, 4.76], [-3.846, 3.846, 4.76], [0.0, 0.0, 4.76], [0.004, 5.771, 6.11], [-3.914, 5.776, 6.127], [0.052, 1.912, 6.115], [-1.874, 1.806, 7.409], [-1.971, 5.94, 7.431], [1.904, 1.934, 7.594], [-1.889, 3.859, 8.48], [-5.938, 3.891, 9.048], [2.148, 3.827, 9.011], [-3.795, 1.978, 9.639], [-3.717, 5.526, 10.055], [-1.566, 3.535, 10.722], [0.838, 3.424, 11.014], [-5.605, 3.408, 11.566], [-0.576, 1.008, 11.72], [-5.516, 5.65, 12.117], [-3.352, 3.538, 12.269], [-0.918, 4.838, 13.174], [-3.399, 6.322, 13.161], [1.53, 3.598, 13.39], [-2.228, 2.268, 14.16], [-4.928, 4.253, 14.65], [0.132, 2.629, 15.011], [-2.468, 5.624, 15.453], [2.974, 3.8, 15.674], [0.037, 5.142, 15.841], [1.155, 1.649, 16.996], [-1.759, 3.142, 17.083], [-4.054, 5.311, 17.366], [1.011, 4.121, 17.873], [-5.306, 2.682, 18.076], [-0.292, 0.116, 18.395], [-3.092, 4.41, 19.472], [1.89, 1.909, 19.735], [-0.622, 4.212, 19.772]]}, "structure_relaxed_in_r2scan": {"lattice_angstrom": [[3.846, 3.846, 0.0], [-7.693, 3.846, 0.0], [3.787, -0.692, 35.073]], "species": ["Y", "Cu", "Cu", "Cu", "Y", "Cu", "Si", "Y", "Si", "Si", "Cu", "Y", "Y", "Si", "Si", "Si", "Si", "Si", "Si", "Si", "Si", "Si", "Si", "Si", "Si", "Si", "Si", "Si", "Si", "Si", "Si", "Si", "Si", "Si", "Si", "Si", "Si", "Si", "Si", "Si", "Si", "Si", "Si", "Si", "Si", "Si", "Si", "Si", "Si", "Si", "Si", "Si", "Si", "Si", "Si", "Y", "Y", "Si", "Si", "Si", "Y", "Cu", "Cu", "Y", "Cu", "Cu", "Cu", "Y", "Cu", "Cu", "Y", "Cu", "Cu", "Y", "Cu", "Cu", "Y", "Cu", "Cu", "Y", "Cu"], "cartesian_positions_angstrom": [[-1.726, 6.023, -14.744], [0.672, 3.737, -14.58], [3.178, 3.586, -14.247], [-3.516, 3.966, -13.17], [-6.218, 5.258, -12.782], [-1.022, 3.952, -12.484], [-3.568, 6.368, -12.411], [-2.166, 1.255, -12.197], [-1.222, 6.423, -11.912], [-0.159, 2.702, -10.47], [-0.238, 5.101, -10.162], [-3.362, 4.215, -10.258], [-3.667, 7.579, -9.764], [1.915, 1.975, -9.056], [-2.061, 1.871, -9.054], [-1.791, 5.788, -8.6], [1.906, 3.845, -7.554], [-1.95, 3.752, -7.475], [-5.736, 3.944, -7.415], [-3.819, 3.853, -6.08], [3.825, 3.854, -6.13], [-0.002, 3.826, -6.151], [-3.846, 5.77, -4.76], [0.0, 1.923, -4.76], [0.0, 5.77, -4.76], [-1.923, 1.923, -3.4], [-1.923, 5.77, -3.4], [1.923, 1.923, -3.4], [-1.923, 3.846, -2.04], [-5.77, 3.846, -2.04], [1.923, 3.846, -2.04], [3.846, 3.846, -0.68], [0.0, 3.846, -0.68], [-3.846, 3.846, -0.68], [0.0, 1.923, 0.68], [0.0, 5.77, 0.68], [-3.846, 5.77, 0.68], [-1.923, 5.77, 2.04], [1.923, 1.923, 2.04], [-1.923, 1.923, 2.04], [-5.77, 3.846, 3.4], [1.923, 3.846, 3.4], [-1.923, 3.846, 3.4], [0.0, 3.846, 4.76], [-3.846, 3.846, 4.76], [0.0, 0.0, 4.76], [0.018, 5.769, 6.109], [-3.917, 5.779, 6.132], [0.063, 1.909, 6.121], [-1.862, 1.804, 7.41], [-1.967, 5.937, 7.416], [1.894, 1.944, 7.631], [-1.933, 3.86, 8.48], [-5.995, 3.881, 9.048], [2.14, 3.845, 9.037], [-3.78, 1.962, 9.612], [-3.725, 5.545, 10.03], [-1.555, 3.523, 10.707], [0.845, 3.457, 11.034], [-5.587, 3.448, 11.527], [-0.556, 1.029, 11.745], [-5.5, 5.669, 12.134], [-3.348, 3.505, 12.231], [-0.961, 4.857, 13.161], [-3.383, 6.385, 13.162], [1.496, 3.627, 13.368], [-2.246, 2.294, 14.151], [-4.901, 4.259, 14.627], [0.137, 2.596, 14.97], [-2.458, 5.68, 15.458], [2.956, 3.813, 15.657], [0.067, 5.157, 15.819], [1.199, 1.635, 16.952], [-1.699, 3.151, 17.086], [-4.019, 5.322, 17.373], [1.037, 4.139, 17.862], [-5.25, 2.68, 18.069], [-0.257, 0.126, 18.37], [-3.082, 4.377, 19.464], [1.88, 1.9, 19.716], [-0.613, 4.165, 19.762]]}}, {"contact_face": "(011)", "contact_strains_percent": [6.8, -2.3], "area_angstrom2": 44.4, "formula": "Cu23Si54Y18", "electron_barrier_eV": 0.19, "hole_barrier_eV": 0.93, "interface_energy_J_per_m2": -0.64, "rough_electron_barriers_at_the_semiconductors_upper_and_lower_faces_from_the_field_in_its_middle_eV": [-0.04, 0.41], "k_mesh": [6, 4, 1], "largest_force_eV_per_angstrom": 0.093, "relaxation_settled": true, "thickest_mixed_layer_angstrom": 3.1, "contact_atoms": 41, "contact_atoms_over_3.6_angstrom_from_the_semiconductors": 21, "structure_from_the_learned_potential": {"lattice_angstrom": [[3.846, 3.846, 0.0], [-7.693, 3.846, 0.0], [-3.785, -0.209, 41.118]], "species": ["Y", "Y", "Cu", "Cu", "Cu", "Cu", "Cu", "Cu", "Si", "Si", "Y", "Y", "Si", "Si", "Y", "Si", "Si", "Y", "Si", "Si", "Si", "Si", "Si", "Si", "Si", "Si", "Si", "Si", "Si", "Si", "Si", "Si", "Si", "Si", "Si", "Si", "Si", "Si", "Si", "Si", "Si", "Si", "Si", "Si", "Si", "Si", "Si", "Si", "Si", "Si", "Si", "Si", "Si", "Si", "Si", "Si", "Si", "Si", "Si", "Si", "Si", "Si", "Si", "Y", "Y", "Si", "Si", "Y", "Y", "Si", "Cu", "Y", "Y", "Cu", "Cu", "Cu", "Cu", "Cu", "Cu", "Cu", "Cu", "Y", "Y", "Y", "Y", "Cu", "Cu", "Cu", "Cu", "Cu", "Cu", "Cu", "Cu", "Y", "Y"], "cartesian_positions_angstrom": [[-4.805, 6.071, -14.672], [-2.857, 2.223, -14.774], [-5.798, 3.336, -14.618], [-0.048, 3.363, -14.604], [0.194, 1.073, -13.676], [-1.866, 4.861, -13.706], [-4.033, 4.029, -12.67], [1.684, 3.966, -12.649], [-0.142, 5.574, -12.155], [-5.769, 5.539, -11.774], [-2.945, 6.673, -11.734], [-1.136, 2.722, -11.767], [2.359, 3.638, -10.277], [-0.312, 4.843, -9.874], [-4.106, 3.973, -9.724], [-2.198, 1.996, -8.919], [-2.217, 5.901, -8.827], [0.536, 1.731, -9.032], [1.967, 3.862, -7.625], [-1.941, 3.916, -7.514], [-5.704, 3.856, -7.345], [-3.78, 3.839, -6.06], [3.833, 3.852, -6.132], [0.044, 3.851, -6.18], [-3.846, 5.77, -4.76], [0.0, 1.923, -4.76], [0.0, 5.77, -4.76], [-1.923, 1.923, -3.4], [-1.923, 5.77, -3.4], [1.923, 1.923, -3.4], [-1.923, 3.846, -2.04], [-5.77, 3.846, -2.04], [1.923, 3.846, -2.04], [3.846, 3.846, -0.68], [0.0, 3.846, -0.68], [-3.846, 3.846, -0.68], [0.0, 1.923, 0.68], [0.0, 5.77, 0.68], [-3.846, 5.77, 0.68], [-1.923, 5.77, 2.04], [1.923, 1.923, 2.04], [-1.923, 1.923, 2.04], [-5.77, 3.846, 3.4], [1.923, 3.846, 3.4], [-1.923, 3.846, 3.4], [0.0, 3.846, 4.76], [-3.846, 3.846, 4.76], [0.0, 0.0, 4.76], [0.002, 5.761, 6.126], [-3.848, 5.77, 6.117], [-0.005, 1.931, 6.117], [1.918, 1.935, 7.468], [-1.919, 1.926, 7.484], [-1.928, 5.737, 7.48], [-5.768, 3.839, 8.782], [1.974, 3.858, 8.844], [-1.992, 3.823, 8.873], [0.009, 3.916, 10.124], [-3.754, 7.61, 10.199], [-3.973, 3.865, 10.247], [0.246, 1.908, 11.463], [-3.899, 5.796, 11.736], [-0.227, 5.838, 11.779], [-1.958, 3.719, 12.108], [1.968, 3.999, 12.23], [-2.134, 6.23, 13.462], [-0.251, 2.334, 13.825], [-5.163, 5.067, 14.34], [0.527, 5.343, 14.812], [3.428, 3.996, 14.82], [-2.13, 4.175, 14.861], [-2.522, 6.33, 16.685], [-0.496, 2.429, 16.82], [2.299, 3.595, 16.842], [-3.455, 3.586, 16.833], [-5.258, 5.118, 17.559], [0.525, 5.113, 17.711], [-1.677, 4.283, 18.65], [0.292, 0.419, 18.712], [-1.516, 1.968, 19.525], [-3.44, 5.803, 19.491], [-4.456, 3.126, 19.601], [1.404, 3.072, 19.619], [-1.671, 4.143, 21.547], [0.217, 0.322, 21.584], [-4.58, 5.291, 21.677], [-2.664, 1.445, 21.692], [-4.446, 2.974, 22.516], [1.316, 2.98, 22.522], [-2.782, 5.98, 23.462], [-0.85, 2.147, 23.524], [-2.654, 3.669, 24.33], [3.12, 3.667, 24.344], [-5.56, 4.807, 24.441], [0.239, 4.807, 24.482]]}, "structure_relaxed_in_r2scan": {"lattice_angstrom": [[3.846, 3.846, 0.0], [-7.693, 3.846, 0.0], [-3.782, -0.191, 41.125]], "species": ["Y", "Y", "Cu", "Cu", "Cu", "Cu", "Cu", "Cu", "Si", "Si", "Y", "Y", "Si", "Si", "Y", "Si", "Si", "Y", "Si", "Si", "Si", "Si", "Si", "Si", "Si", "Si", "Si", "Si", "Si", "Si", "Si", "Si", "Si", "Si", "Si", "Si", "Si", "Si", "Si", "Si", "Si", "Si", "Si", "Si", "Si", "Si", "Si", "Si", "Si", "Si", "Si", "Si", "Si", "Si", "Si", "Si", "Si", "Si", "Si", "Si", "Si", "Si", "Si", "Y", "Y", "Si", "Si", "Y", "Y", "Si", "Cu", "Y", "Y", "Cu", "Cu", "Cu", "Cu", "Cu", "Cu", "Cu", "Cu", "Y", "Y", "Y", "Y", "Cu", "Cu", "Cu", "Cu", "Cu", "Cu", "Cu", "Cu", "Y", "Y"], "cartesian_positions_angstrom": [[-4.776, 6.052, -14.67], [-2.852, 2.196, -14.787], [-5.803, 3.318, -14.62], [-0.059, 3.349, -14.618], [0.243, 1.074, -13.676], [-1.883, 4.848, -13.727], [-4.017, 4.0, -12.649], [1.684, 3.959, -12.698], [-0.17, 5.544, -12.173], [-5.764, 5.5, -11.794], [-2.948, 6.656, -11.705], [-1.119, 2.711, -11.755], [2.336, 3.672, -10.365], [-0.262, 4.828, -9.884], [-4.079, 3.963, -9.729], [-2.164, 1.993, -8.902], [-2.169, 5.867, -8.832], [0.59, 1.745, -9.09], [1.964, 3.865, -7.619], [-1.943, 3.919, -7.489], [-5.711, 3.853, -7.35], [-3.792, 3.843, -6.054], [3.831, 3.853, -6.132], [0.052, 3.849, -6.172], [-3.846, 5.77, -4.76], [0.0, 1.923, -4.76], [0.0, 5.77, -4.76], [-1.923, 1.923, -3.4], [-1.923, 5.77, -3.4], [1.923, 1.923, -3.4], [-1.923, 3.846, -2.04], [-5.77, 3.846, -2.04], [1.923, 3.846, -2.04], [3.846, 3.846, -0.68], [0.0, 3.846, -0.68], [-3.846, 3.846, -0.68], [0.0, 1.923, 0.68], [0.0, 5.77, 0.68], [-3.846, 5.77, 0.68], [-1.923, 5.77, 2.04], [1.923, 1.923, 2.04], [-1.923, 1.923, 2.04], [-5.77, 3.846, 3.4], [1.923, 3.846, 3.4], [-1.923, 3.846, 3.4], [0.0, 3.846, 4.76], [-3.846, 3.846, 4.76], [0.0, 0.0, 4.76], [0.007, 5.757, 6.128], [-3.846, 5.769, 6.12], [0.001, 1.933, 6.12], [1.922, 1.947, 7.482], [-1.912, 1.927, 7.496], [-1.923, 5.735, 7.484], [-5.772, 3.841, 8.781], [1.986, 3.858, 8.858], [-1.997, 3.828, 8.877], [0.016, 3.911, 10.117], [-3.727, 7.605, 10.222], [-3.996, 3.872, 10.265], [0.291, 1.905, 11.489], [-3.89, 5.787, 11.766], [-0.209, 5.837, 11.799], [-1.941, 3.709, 12.053], [1.975, 4.004, 12.208], [-2.082, 6.199, 13.412], [-0.292, 2.416, 13.859], [-5.21, 5.068, 14.347], [0.518, 5.342, 14.758], [3.391, 4.032, 14.806], [-2.108, 4.132, 14.835], [-2.556, 6.322, 16.666], [-0.494, 2.436, 16.821], [2.279, 3.604, 16.823], [-3.509, 3.591, 16.774], [-5.292, 5.122, 17.533], [0.496, 5.124, 17.669], [-1.683, 4.281, 18.647], [0.306, 0.423, 18.722], [-1.488, 1.973, 19.532], [-3.439, 5.806, 19.473], [-4.449, 3.13, 19.583], [1.385, 3.096, 19.613], [-1.689, 4.15, 21.542], [0.226, 0.296, 21.581], [-4.615, 5.287, 21.652], [-2.683, 1.449, 21.685], [-4.463, 2.98, 22.491], [1.29, 2.984, 22.493], [-2.758, 5.976, 23.489], [-0.833, 2.14, 23.521], [-2.625, 3.667, 24.334], [3.147, 3.673, 24.354], [-5.546, 4.816, 24.434], [0.25, 4.806, 24.469]]}}, {"contact_face": "(011)", "contact_strains_percent": [0.5, -3.1], "area_angstrom2": 103.6, "formula": "Cu49Si133Y32", "electron_barrier_eV": 0.3, "hole_barrier_eV": 0.82, "interface_energy_J_per_m2": -0.49, "rough_electron_barriers_at_the_semiconductors_upper_and_lower_faces_from_the_field_in_its_middle_eV": [0.35, 0.25], "k_mesh": [6, 2, 1], "largest_force_eV_per_angstrom": 0.06, "relaxation_settled": true, "thickest_mixed_layer_angstrom": 3.2, "contact_atoms": 81, "contact_atoms_over_3.6_angstrom_from_the_semiconductors": 37, "structure_from_the_learned_potential": {"lattice_angstrom": [[3.846, 3.846, 0.0], [-15.386, 11.539, 0.0], [3.26, -0.065, 39.278]], "species": ["Cu", "Cu", "Cu", "Cu", "Cu", "Cu", "Cu", "Y", "Y", "Y", "Cu", "Y", "Cu", "Cu", "Y", "Si", "Si", "Si", "Cu", "Y", "Si", "Y", "Y", "Y", "Cu", "Si", "Si", "Cu", "Si", "Cu", "Y", "Si", "Si", "Y", "Si", "Si", "Si", "Si", "Si", "Si", "Si", "Si", "Si", "Si", "Si", "Si", "Si", "Si", "Si", "Si", "Si", "Si", "Si", "Si", "Si", "Si", "Si", "Si", "Si", "Si", "Si", "Si", "Si", "Si", "Si", "Si", "Si", "Si", "Si", "Si", "Si", "Si", "Si", "Si", "Si", "Si", "Si", "Si", "Si", "Si", "Si", "Si", "Si", "Si", "Si", "Si", "Si", "Si", "Si", "Si", "Si", "Si", "Si", "Si", "Si", "Si", "Si", "Si", "Si", "Si", "Si", "Si", "Si", "Si", "Si", "Si", "Si", "Si", "Si", "Si", "Si", "Si", "Si", "Si", "Si", "Si", "Si", "Si", "Si", "Si", "Si", "Si", "Si", "Si", "Si", "Si", "Si", "Si", "Si", "Si", "Si", "Si", "Si", "Si", "Si", "Si", "Si", "Si", "Si", "Si", "Si", "Si", "Si", "Si", "Si", "Si", "Si", "Si", "Si", "Si", "Si", "Y", "Y", "Y", "Y", "Si", "Y", "Si", "Si", "Cu", "Cu", "Cu", "Cu", "Y", "Cu", "Si", "Si", "Si", "Si", "Cu", "Cu", "Cu", "Cu", "Y", "Y", "Y", "Y", "Y", "Cu", "Cu", "Cu", "Cu", "Cu", "Cu", "Cu", "Cu", "Cu", "Cu", "Cu", "Cu", "Cu", "Cu", "Cu", "Cu", "Y", "Y", "Y", "Y", "Y", "Y", "Y", "Y", "Y", "Y", "Cu", "Cu", "Cu", "Cu", "Cu", "Cu", "Cu", "Cu", "Cu", "Cu"], "cartesian_positions_angstrom": [[-10.265, 10.237, -15.522], [-14.06, 11.78, -15.605], [1.318, 5.642, -15.521], [-2.432, 7.066, -15.447], [-6.366, 8.724, -15.159], [-4.757, 6.944, -14.921], [-8.732, 8.544, -14.662], [-11.347, 12.867, -14.723], [0.207, 2.92, -14.704], [-7.611, 11.436, -14.662], [2.903, 3.98, -14.725], [-3.602, 4.331, -14.52], [-12.526, 10.181, -14.586], [-0.884, 5.49, -14.446], [-7.518, 5.89, -14.191], [-7.219, 9.242, -12.842], [-5.469, 7.542, -12.803], [-9.419, 7.411, -12.63], [2.418, 2.64, -12.667], [-10.089, 10.089, -12.415], [-9.173, 12.793, -12.507], [-14.25, 11.601, -12.593], [-2.55, 6.858, -12.418], [1.497, 5.417, -12.427], [-1.273, 4.399, -12.093], [0.264, 2.695, -11.87], [-11.516, 12.558, -11.784], [-5.526, 5.598, -11.555], [-3.638, 4.164, -11.49], [-5.327, 9.373, -11.323], [-7.516, 11.395, -10.422], [-12.318, 10.374, -10.709], [-0.241, 5.936, -10.295], [-7.586, 7.727, -10.359], [-3.484, 8.596, -10.167], [-11.716, 14.1, -10.006], [-0.083, 1.265, -10.018], [-3.772, 6.156, -9.875], [-9.545, 9.647, -9.168], [-5.657, 9.522, -8.985], [-2.098, 1.826, -8.932], [-9.73, 13.576, -8.832], [-5.725, 5.738, -8.714], [1.795, 1.918, -8.745], [-1.864, 5.805, -8.658], [-9.561, 7.735, -7.667], [-9.604, 11.496, -7.626], [-1.908, 3.764, -7.528], [-5.809, 7.73, -7.462], [1.808, 3.848, -7.433], [-13.412, 11.555, -7.392], [-1.869, 7.7, -7.324], [-7.67, 11.533, -6.222], [-3.862, 7.696, -6.101], [-7.733, 7.709, -6.132], [-0.058, 3.833, -6.081], [-3.772, 3.846, -6.08], [-11.468, 11.537, -6.12], [-0.027, 0.007, -6.126], [-11.539, 9.616, -4.76], [-3.846, 9.616, -4.76], [-7.693, 9.616, -4.76], [0.0, 5.77, -4.76], [-3.846, 5.77, -4.76], [-11.539, 13.462, -4.76], [0.0, 1.923, -4.76], [-5.77, 9.616, -3.4], [-1.923, 5.77, -3.4], [-5.77, 5.77, -3.4], [1.923, 1.923, -3.4], [-1.923, 1.923, -3.4], [-9.616, 9.616, -3.4], [-9.616, 13.462, -3.4], [-9.616, 7.693, -2.04], [-1.923, 7.693, -2.04], [-5.77, 7.693, -2.04], [1.923, 3.846, -2.04], [-1.923, 3.846, -2.04], [-9.616, 11.539, -2.04], [-13.462, 11.539, -2.04], [-3.846, 7.693, -0.68], [0.0, 3.846, -0.68], [-3.846, 3.846, -0.68], [-11.539, 11.539, -0.68], [0.0, 0.0, -0.68], [-7.693, 7.693, -0.68], [-7.693, 11.539, -0.68], [-3.846, 9.616, 0.68], [0.0, 5.77, 0.68], [-3.846, 5.77, 0.68], [-11.539, 13.462, 0.68], [0.0, 1.923, 0.68], [-7.693, 9.616, 0.68], [-11.539, 9.616, 0.68], [-1.923, 5.77, 2.04], [1.923, 1.923, 2.04], [-1.923, 1.923, 2.04], [-9.616, 9.616, 2.04], [-9.616, 13.462, 2.04], [-5.77, 5.77, 2.04], [-5.77, 9.616, 2.04], [-1.923, 7.693, 3.4], [1.923, 3.846, 3.4], [-1.923, 3.846, 3.4], [-9.616, 11.539, 3.4], [-13.462, 11.539, 3.4], [-5.77, 7.693, 3.4], [-9.616, 7.693, 3.4], [0.0, 3.846, 4.76], [-11.539, 11.539, 4.76], [0.0, 0.0, 4.76], [-7.693, 7.693, 4.76], [-7.693, 11.539, 4.76], [-3.846, 3.846, 4.76], [-3.846, 7.693, 4.76], [0.04, 5.754, 6.119], [-11.558, 13.457, 6.151], [-0.01, 1.92, 6.159], [-7.714, 9.63, 6.105], [-11.557, 9.622, 6.148], [-3.838, 5.758, 6.092], [-3.84, 9.627, 6.092], [-1.902, 5.695, 7.414], [-5.775, 9.675, 7.414], [-5.763, 5.759, 7.434], [-9.614, 9.653, 7.497], [-9.642, 13.475, 7.536], [-13.48, 13.445, 7.55], [-1.923, 1.898, 7.567], [-1.912, 7.615, 8.699], [-5.7, 7.749, 8.71], [-9.594, 7.716, 8.823], [-9.635, 11.549, 8.901], [-1.946, 3.862, 8.895], [-13.52, 11.529, 8.946], [1.878, 3.807, 8.956], [-7.586, 7.639, 10.08], [-3.806, 7.61, 10.066], [-3.935, 3.862, 10.156], [-7.66, 11.522, 10.219], [-11.57, 11.501, 10.29], [-0.057, 3.806, 10.337], [3.777, 3.841, 10.395], [-6.963, 5.641, 11.325], [-4.53, 5.784, 11.392], [-7.359, 9.532, 11.496], [-0.357, 5.85, 11.518], [-11.532, 9.562, 11.696], [-11.633, 13.329, 11.784], [-0.174, 1.959, 11.839], [-9.393, 10.364, 12.391], [-9.253, 7.484, 12.508], [-13.712, 11.472, 12.922], [1.658, 3.91, 13.014], [-2.467, 5.767, 13.449], [-9.768, 12.395, 13.444], [-5.885, 7.342, 13.603], [-3.404, 8.65, 13.58], [-3.409, 2.708, 13.674], [-7.58, 9.797, 13.897], [-1.02, 2.677, 14.069], [-11.93, 13.136, 14.131], [-5.002, 4.41, 14.397], [-10.988, 9.67, 14.669], [-5.108, 9.817, 14.784], [-0.266, 4.724, 15.21], [-11.677, 15.183, 15.199], [-8.238, 8.14, 15.45], [-4.204, 6.256, 15.711], [-13.114, 11.366, 15.896], [2.06, 5.008, 16.127], [-1.838, 6.416, 16.365], [-5.741, 7.959, 16.543], [1.071, 2.294, 16.359], [-2.93, 3.705, 16.505], [-10.442, 12.583, 16.498], [-6.88, 5.219, 16.56], [-6.874, 10.591, 16.733], [-9.465, 9.608, 17.043], [-11.802, 9.942, 17.506], [-0.114, 4.967, 17.548], [-11.63, 15.156, 17.562], [-7.922, 7.801, 17.769], [-3.984, 6.586, 17.951], [-12.612, 12.761, 18.468], [-8.794, 11.427, 18.67], [-1.052, 2.661, 18.416], [-5.018, 4.184, 18.577], [-4.98, 9.43, 18.677], [0.541, 1.216, 19.536], [-11.045, 11.25, 19.572], [-3.291, 2.705, 19.527], [-3.347, 7.964, 19.877], [-7.301, 9.581, 19.541], [1.661, 3.909, 19.539], [-9.943, 13.975, 19.618], [-2.084, 5.39, 19.642], [-6.129, 6.874, 19.746], [-10.009, 8.504, 19.649], [-12.686, 12.701, 21.663], [-8.829, 11.077, 21.688], [-1.1, 2.652, 21.686], [-4.884, 4.283, 21.789], [-4.97, 9.508, 21.793], [0.023, 0.057, 21.717], [-11.538, 10.047, 21.702], [0.029, 5.453, 21.78], [-3.703, 7.004, 22.231], [-7.659, 8.424, 21.765], [1.601, 3.832, 22.625], [-9.949, 13.798, 22.569], [-2.205, 5.199, 22.72], [-6.074, 6.805, 22.798], [-9.97, 8.392, 22.559]]}, "structure_relaxed_in_r2scan": {"lattice_angstrom": [[3.846, 3.846, 0.0], [-15.386, 11.539, 0.0], [3.27, -0.053, 39.327]], "species": ["Cu", "Cu", "Cu", "Cu", "Cu", "Cu", "Cu", "Y", "Y", "Y", "Cu", "Y", "Cu", "Cu", "Y", "Si", "Si", "Si", "Cu", "Y", "Si", "Y", "Y", "Y", "Cu", "Si", "Si", "Cu", "Si", "Cu", "Y", "Si", "Si", "Y", "Si", "Si", "Si", "Si", "Si", "Si", "Si", "Si", "Si", "Si", "Si", "Si", "Si", "Si", "Si", "Si", "Si", "Si", "Si", "Si", "Si", "Si", "Si", "Si", "Si", "Si", "Si", "Si", "Si", "Si", "Si", "Si", "Si", "Si", "Si", "Si", "Si", "Si", "Si", "Si", "Si", "Si", "Si", "Si", "Si", "Si", "Si", "Si", "Si", "Si", "Si", "Si", "Si", "Si", "Si", "Si", "Si", "Si", "Si", "Si", "Si", "Si", "Si", "Si", "Si", "Si", "Si", "Si", "Si", "Si", "Si", "Si", "Si", "Si", "Si", "Si", "Si", "Si", "Si", "Si", "Si", "Si", "Si", "Si", "Si", "Si", "Si", "Si", "Si", "Si", "Si", "Si", "Si", "Si", "Si", "Si", "Si", "Si", "Si", "Si", "Si", "Si", "Si", "Si", "Si", "Si", "Si", "Si", "Si", "Si", "Si", "Si", "Si", "Si", "Si", "Si", "Si", "Y", "Y", "Y", "Y", "Si", "Y", "Si", "Si", "Cu", "Cu", "Cu", "Cu", "Y", "Cu", "Si", "Si", "Si", "Si", "Cu", "Cu", "Cu", "Cu", "Y", "Y", "Y", "Y", "Y", "Cu", "Cu", "Cu", "Cu", "Cu", "Cu", "Cu", "Cu", "Cu", "Cu", "Cu", "Cu", "Cu", "Cu", "Cu", "Cu", "Y", "Y", "Y", "Y", "Y", "Y", "Y", "Y", "Y", "Y", "Cu", "Cu", "Cu", "Cu", "Cu", "Cu", "Cu", "Cu", "Cu", "Cu"], "cartesian_positions_angstrom": [[-10.293, 10.239, -15.536], [-14.077, 11.742, -15.64], [1.315, 5.628, -15.531], [-2.408, 7.1, -15.416], [-6.405, 8.652, -15.199], [-4.708, 6.944, -14.848], [-8.783, 8.561, -14.685], [-11.37, 12.842, -14.751], [0.178, 2.924, -14.714], [-7.623, 11.404, -14.653], [2.88, 3.967, -14.75], [-3.53, 4.358, -14.535], [-12.538, 10.172, -14.572], [-0.859, 5.534, -14.447], [-7.55, 5.884, -14.199], [-7.326, 9.132, -12.84], [-5.514, 7.54, -12.795], [-9.371, 7.474, -12.61], [2.37, 2.626, -12.713], [-10.092, 10.137, -12.37], [-9.179, 12.841, -12.513], [-14.297, 11.606, -12.651], [-2.539, 6.883, -12.372], [1.482, 5.39, -12.442], [-1.295, 4.378, -12.126], [0.241, 2.681, -11.859], [-11.568, 12.58, -11.803], [-5.518, 5.611, -11.515], [-3.636, 4.16, -11.485], [-5.338, 9.399, -11.369], [-7.544, 11.468, -10.414], [-12.389, 10.444, -10.732], [-0.235, 5.914, -10.305], [-7.598, 7.746, -10.295], [-3.519, 8.615, -10.144], [-11.688, 14.094, -9.981], [-0.073, 1.245, -10.009], [-3.786, 6.174, -9.864], [-9.513, 9.636, -9.137], [-5.635, 9.536, -9.014], [-2.096, 1.815, -8.932], [-9.715, 13.567, -8.82], [-5.734, 5.75, -8.708], [1.808, 1.904, -8.74], [-1.865, 5.793, -8.675], [-9.536, 7.736, -7.652], [-9.608, 11.487, -7.614], [-1.91, 3.75, -7.532], [-5.792, 7.744, -7.458], [1.806, 3.843, -7.433], [-13.412, 11.551, -7.382], [-1.872, 7.694, -7.339], [-7.668, 11.528, -6.223], [-3.857, 7.698, -6.102], [-7.72, 7.706, -6.124], [-0.058, 3.834, -6.079], [-3.776, 3.844, -6.086], [-11.469, 11.538, -6.112], [-0.029, 0.006, -6.129], [-11.539, 9.616, -4.76], [-3.846, 9.616, -4.76], [-7.693, 9.616, -4.76], [0.0, 5.77, -4.76], [-3.846, 5.77, -4.76], [-11.539, 13.462, -4.76], [0.0, 1.923, -4.76], [-5.77, 9.616, -3.4], [-1.923, 5.77, -3.4], [-5.77, 5.77, -3.4], [1.923, 1.923, -3.4], [-1.923, 1.923, -3.4], [-9.616, 9.616, -3.4], [-9.616, 13.462, -3.4], [-9.616, 7.693, -2.04], [-1.923, 7.693, -2.04], [-5.77, 7.693, -2.04], [1.923, 3.846, -2.04], [-1.923, 3.846, -2.04], [-9.616, 11.539, -2.04], [-13.462, 11.539, -2.04], [-3.846, 7.693, -0.68], [0.0, 3.846, -0.68], [-3.846, 3.846, -0.68], [-11.539, 11.539, -0.68], [0.0, 0.0, -0.68], [-7.693, 7.693, -0.68], [-7.693, 11.539, -0.68], [-3.846, 9.616, 0.68], [0.0, 5.77, 0.68], [-3.846, 5.77, 0.68], [-11.539, 13.462, 0.68], [0.0, 1.923, 0.68], [-7.693, 9.616, 0.68], [-11.539, 9.616, 0.68], [-1.923, 5.77, 2.04], [1.923, 1.923, 2.04], [-1.923, 1.923, 2.04], [-9.616, 9.616, 2.04], [-9.616, 13.462, 2.04], [-5.77, 5.77, 2.04], [-5.77, 9.616, 2.04], [-1.923, 7.693, 3.4], [1.923, 3.846, 3.4], [-1.923, 3.846, 3.4], [-9.616, 11.539, 3.4], [-13.462, 11.539, 3.4], [-5.77, 7.693, 3.4], [-9.616, 7.693, 3.4], [0.0, 3.846, 4.76], [-11.539, 11.539, 4.76], [0.0, 0.0, 4.76], [-7.693, 7.693, 4.76], [-7.693, 11.539, 4.76], [-3.846, 3.846, 4.76], [-3.846, 7.693, 4.76], [0.037, 5.755, 6.118], [-11.561, 13.459, 6.147], [-0.01, 1.923, 6.158], [-7.714, 9.628, 6.104], [-11.559, 9.622, 6.141], [-3.841, 5.758, 6.092], [-3.839, 9.627, 6.096], [-1.906, 5.702, 7.412], [-5.779, 9.672, 7.418], [-5.763, 5.759, 7.436], [-9.621, 9.646, 7.491], [-9.642, 13.48, 7.525], [-13.478, 13.459, 7.549], [-1.924, 1.905, 7.56], [-1.913, 7.621, 8.701], [-5.703, 7.744, 8.716], [-9.619, 7.712, 8.831], [-9.64, 11.551, 8.875], [-1.944, 3.864, 8.887], [-13.518, 11.537, 8.936], [1.879, 3.821, 8.961], [-7.592, 7.653, 10.075], [-3.806, 7.63, 10.075], [-3.93, 3.87, 10.147], [-7.69, 11.508, 10.236], [-11.558, 11.506, 10.264], [-0.063, 3.815, 10.325], [3.788, 3.856, 10.395], [-6.948, 5.66, 11.333], [-4.522, 5.791, 11.39], [-7.323, 9.508, 11.532], [-0.401, 5.862, 11.506], [-11.544, 9.573, 11.672], [-11.594, 13.327, 11.775], [-0.135, 1.976, 11.828], [-9.416, 10.35, 12.326], [-9.212, 7.457, 12.517], [-13.674, 11.456, 12.898], [1.699, 3.94, 13.008], [-2.456, 5.776, 13.452], [-9.778, 12.362, 13.413], [-5.881, 7.352, 13.636], [-3.402, 8.656, 13.59], [-3.416, 2.718, 13.649], [-7.665, 9.836, 13.909], [-1.03, 2.737, 14.021], [-11.916, 13.141, 14.116], [-4.976, 4.458, 14.37], [-11.025, 9.63, 14.636], [-5.044, 9.845, 14.826], [-0.259, 4.748, 15.207], [-11.674, 15.2, 15.179], [-8.184, 8.147, 15.458], [-4.168, 6.295, 15.684], [-13.15, 11.34, 15.925], [2.057, 4.982, 16.128], [-1.834, 6.369, 16.383], [-5.709, 7.963, 16.558], [1.062, 2.296, 16.362], [-2.926, 3.683, 16.457], [-10.477, 12.569, 16.488], [-6.831, 5.196, 16.616], [-6.863, 10.595, 16.741], [-9.467, 9.59, 16.969], [-11.796, 9.921, 17.486], [-0.104, 4.974, 17.542], [-11.63, 15.178, 17.538], [-7.884, 7.819, 17.756], [-4.0, 6.525, 17.927], [-12.625, 12.789, 18.494], [-8.824, 11.377, 18.654], [-1.072, 2.653, 18.416], [-4.957, 4.169, 18.614], [-4.976, 9.484, 18.696], [0.525, 1.233, 19.544], [-11.066, 11.262, 19.567], [-3.28, 2.69, 19.567], [-3.32, 8.004, 19.805], [-7.286, 9.572, 19.569], [1.66, 3.907, 19.524], [-9.966, 13.999, 19.59], [-2.092, 5.362, 19.639], [-6.069, 6.885, 19.79], [-9.998, 8.52, 19.62], [-12.682, 12.69, 21.678], [-8.825, 11.063, 21.679], [-1.11, 2.637, 21.741], [-4.904, 4.226, 21.85], [-4.957, 9.525, 21.825], [0.024, 0.043, 21.721], [-11.553, 10.024, 21.677], [0.022, 5.412, 21.785], [-3.745, 6.977, 22.119], [-7.647, 8.417, 21.808], [1.613, 3.819, 22.627], [-9.956, 13.795, 22.586], [-2.194, 5.264, 22.767], [-6.065, 6.798, 22.831], [-9.969, 8.397, 22.562]]}}], "notes_on_the_results": {"notes": ["at electron barriers under 0.11 eV the Fermi level is inside r²SCAN's own conduction band, whose electrons may hold the barrier up", "in all of its cells the two crystals have mixed, so the interface isn't abrupt: the barrier there is that of the mixed layer found, and not of the contact's own crystal and face, and the interface energy includes the heat of that reaction, as far as this thin cell and short search let it go", "the search could add or remove atoms at the chemical potentials given, as if from a reservoir, and the interface energy includes what that gained; had the two crystals been their only source, with pure elements left over, the same cells would give −0.26 J/m², or less if those elements reacted in turn"]}, "run_times": ["structure search with the learned potential PET-MAD, 6 runs (81 to 214 atoms): 442 to 864 s each on 16 vCPUs (AMD EPYC, Intel Xeon).", "r²SCAN relaxation in our DFT code, 4 runs (81 to 214 atoms): 74 to 498 s each on 16 vCPUs (AMD EPYC, Intel Xeon).", "r²SCAN single point in our DFT code (87 atoms): 573 s on 16 vCPUs (Intel Xeon).", "r²SCAN single point in our DFT code, 2 runs (81 to 95 atoms): 78 to 206 s each on 16 vCPUs (AMD EPYC, Intel Xeon).", "r²SCAN single point in our DFT code (214 atoms): 153 s on 60 vCPUs (Intel Xeon)."]}